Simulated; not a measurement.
{"formula": "Sr3PdIn3Sn2", "space_group": "P-62m", "property": "optical response and colour of a metal", "method": {"name": "r²SCAN", "program": "dft", "known_error": "In our tests on 21 metals, its reflectance near 633 nm missed the measured one by 4 percentage points in the median, but by 19 to 28 in copper, TiN and AuAl₂, and in an earlier test by 38 in VN."}, "notes": ["The spectrum is that of independent particles, without local fields or spin–orbit coupling. The free electrons' damping isn't calculated, but taken as 0.1 eV. The transitions between bands are smeared by 0.1 eV, and their lifetimes, which would smooth peaks and dips, are left out.", "A reflectance is a flat surface's at normal incidence, and the colour is that of its mirror reflection in daylight. They and ε are means over polarisations. The film is free-standing and has that mean ε, and the sunlight is AM1.5G. The sphere is far smaller than the wavelength, and a value for a range is a mean over photon energy. The dip is the lowest clear local minimum from 390 to 750 nm, and its place is only rough.", "The lowest plasmon is taken as the first energy at which ε₁ rises through zero with an ε₂ under 2, or under 5 if that zero is sharp. The strongest peak of energy loss can lie far higher. Over 8 eV ε₁ often grazes zero, so the plasmon can be many eV wide, and another zero could have counted. Its energy hasn't been tested against measurement."], "values": {"unscreened_plasma_energy_of_free_electrons_eV": 3.25, "least_unscreened_plasma_energy_over_polarisations_eV": 3.04, "polarisation_of_plasmon_and_onset": "none, as they are those of the mean ε", "lowest_plasmon_eV": 11.53, "interband_onset_eV": null, "reflectance_percent": {"450 nm": 50, "550 nm": 55, "633 nm": 61, "650 nm": 62}, "permittivity_at_633_nm": {"ε1": -6.7, "ε2": 21}, "dip_in_reflectance": {"wavelength_nm": 480, "reflectance_percent": 49}, "interband_ε2": {"0.5 eV": 19, "0.75 eV": 21, "1 eV": 30, "1.25 eV": 35, "1.5 eV": 25, "2 eV": 20, "3 eV": 11, "5 eV": 5.0}, "plasmonic_quality_−ε1/ε2_at_633_nm": 0.32, "colour_CIELAB": {"L*": 79, "a*": 3, "b*": 6, "C*": 7}, "sunlight_absorbed_by_an_opaque_piece_percent": 44, "daylight_through_a_10_nm_film_percent": 26, "width_of_hyperbolic_range_eV": 0.0, "absorption_of_a_small_sphere_in_water_um2_per_um3": {"400 to 700 nm": 17, "700 to 1350 nm": 4.7}, "mean_interband_ε2_from_800_to_2500_nm": 27}, "structure": {"cell": {"a": 7.792, "c": 4.803}, "sites": [["Sr", "3f", 0.4055, 0, 0], ["Pd", "1a", 0, 0, 0], ["In", "3g", 0.7705, 0, 0.5], ["Sn", "2d", "1/3", "2/3", 0.5]], "relaxed_in": "r²SCAN", "starting_structure": "a calculated one from the Alexandria database"}, "ground_state": {"method": "r²SCAN", "program": "dft", "energy_above_hull_meV_per_atom": 33, "magnetic_order": "none"}, "notes_on_the_results": {"notes": ["The free electrons' plasma energy is 3.25 eV (3.4 across c and 3.0 along c). The mean ε₁ first rises through zero at 0.59 eV, but with an ε₂ of 23 that is too damped to count as a plasmon. The lowest zero that is sharp, or has little loss, is the plasmon at 11.53 eV.", "Up to 8 eV, the mean ε₂ of the transitions between bands has a local peak of 37 at 1.2 eV. It is already over 1 at 0.3 eV, the lowest energy that is looked at, so no onset is given. A clear window, in which it stays under 1 just above the plasmon, is looked for only where the plasmon lies under 5 eV.", "At 633 nm, depending on the polarisation, it reflects 63% across c and 58% along c, a contrast of 5 points.", "The absorption of a small sphere of it in water has no strong, clear peak between 0.5 and 5 eV, but rises to 122 μm² per μm³ by 5 eV. The sphere's plasmon needs ε₁ near −3.5 and a small ε₂.", "From 2.46 eV to 4.36 eV, ε₁ is negative for one polarisation and positive for another, and that is the widest of several such stretches. But to count as hyperbolic it has to be larger in size than ε₂ in both, and no such range is 0.05 eV wide. Within that stretch it comes nearest at 3.05 eV, where ε is −8.6 + 13i across c and 4.6 + 7.0i along c."]}, "run_times": {"this_property": ["r²SCAN single point with independent-particle optics (9 atoms, 324 k-points, 147 bands, k·p interpolation between the k-points): 1.8 min on 4 vCPUs (AMD EPYC)."]}}